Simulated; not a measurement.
{"formula": "BaSr(CO3)2", "space_group": "C2/c", "property": "lattice thermal conductivity", "of": {"temperature_K": 300}, "method": {"name": "the phonons' Boltzmann equation with three-phonon, four-phonon and isotope scattering, and wave-like tunnelling between branches, on forces from r²SCAN", "program": "The DFT code, and phono3py 4.13, with our own scripts for the force constants, the four-phonon rates and the isotopes' scattering", "known_error": "In our test of r²SCAN near 300 K on 7 crystals with such strongly damped phonons, it was typically a factor of 1.4 from the measured value, and mostly too low. Our first tests had four-phonon rates from the quartic constants alone. With this record's method, on r²SCAN's or r²SCAN+rVV10's forces from the DFT code, 68 crystals' conductivities near 300 K lay a median of 12% above their measured values, and missed them by a factor of 1.3 on average. Most of those have no molecular ion."}, "notes": ["Ba and Sr are ordered here on sites with like surroundings, over which a real sample may mix them at random. The conductivity is the ordered model's. Scattering by disorder is left out, so the disordered alloy's may be several times lower, above all where it mixes unlike masses.", "The conductivity is a mean over directions, for the perfect lattice as it is at 0 K, whether or not that survives to this temperature.", "The force constants were fitted to the forces in 70 randomly displaced supercells, with Born charges found by perturbation theory with r²SCAN.", "The strongest bonds set the cubic forces' share, which says little of a loosely held atom.", "The carriers' medians are weighted by the heat that each mode carries, and that of the free path needn't be the product of the other two. These medians follow whichever modes still carry the heat, so more scattering can raise them.", "Branches are counted from the lowest at each wavevector.", "The phonons' mesh has 350 wavevectors, and a listed mode's share of the heat is that of all its equivalent wavevectors together. The modes nearest Γ also stand for the longer waves that the mesh misses, so their shares, and those of the lowest frequencies, depend on the mesh.", "Tunnelling between branches is in the conductivity, and is left out of the shares of the heat and of the medians.", "An element's sites are numbered in the order in which the structure lists them.", "Wavevectors q are in the reciprocal axes of the conventional cell.", "The remaining notes are on the crystal's structure and ground state.", "The gap in r²SCAN is typically 20 to 30% too narrow, by our tests."], "caution": "Some of these results are doubtful; see the notes after them.", "values": {"conductivity_W_per_m_K": 1.5, "conductivity_by_axis_W_per_m_K": {"a": 1.5, "b": 1.6, "c": 1.4}, "principal_conductivities_W_per_m_K": [1.3, 1.6, 1.8], "isotopically_pure_conductivity_W_per_m_K": 1.6, "conductivity_in_100_nm_grains_W_per_m_K": 1.3, "conductivity_by_axis_within_one_100_nm_grain_W_per_m_K": {"a": 1.3, "b": 1.3, "c": 1.2}, "frequency_below_which_heat_is_carried_in_100_nm_grains_cm-1": {"50%": 52, "90%": 139}, "percent_of_heat_by_the_lowest_three_branches_in_100_nm_grains": 70, "lattice_thermal_diffusivity_mm2_per_s": 0.82, "isochoric_heat_capacity_MJ_per_m3_K": 1.88, "heat_carriers": {"median_free_path_nm": 15, "median_speed_km_per_s": 2.3, "median_lifetime_ps": 5.0, "percent_of_heat_capacity_that_carries_half_the_heat": 0.83}, "frequency_below_which_heat_is_carried_cm-1": {"50%": 45, "90%": 126}, "percent_of_heat_by_frequency_cm-1": {"0 to 20": 7, "20 to 40": 34, "40 to 60": 27, "60 to 80": 11, "80 to 100": 6, "100 to 120": 5, "120 to 140": 3, "140 to 160": 2, "160 to 180": 1, "over 180": 5}, "percent_of_heat_by_branch": {"1": 23, "2": 30, "3": 23, "4": 3, "5": 2, "6": 2, "7 to 60": 19}, "modes_that_carry_the_most_heat": [{"branch": 2, "at": "q = (0, 0, 1/7)", "equivalent_wavevectors": 2, "frequency_cm-1": 17, "speed_km_per_s": 2.4, "lifetime_ps": 63, "percent_of_heat": 4.1}, {"branch": 3, "at": "q = (0, 1/5, 0)", "equivalent_wavevectors": 2, "frequency_cm-1": 32, "speed_km_per_s": 4.8, "lifetime_ps": 12, "percent_of_heat": 2.9}, {"branch": 2, "at": "q = (1/5, 1/5, 0)", "equivalent_wavevectors": 4, "frequency_cm-1": 31, "speed_km_per_s": 3.3, "lifetime_ps": 12, "percent_of_heat": 2.9}, {"branch": 3, "at": "q = (1/5, 0, −1/7)", "equivalent_wavevectors": 2, "frequency_cm-1": 37, "speed_km_per_s": 4.1, "lifetime_ps": 13, "percent_of_heat": 2.8}, {"branch": 3, "at": "q = (1/5, 0, 0)", "equivalent_wavevectors": 2, "frequency_cm-1": 41, "speed_km_per_s": 5.0, "lifetime_ps": 8.6, "percent_of_heat": 2.8}, {"branch": 2, "at": "q = (0, 1/5, 1/7)", "equivalent_wavevectors": 4, "frequency_cm-1": 31, "speed_km_per_s": 3.1, "lifetime_ps": 12, "percent_of_heat": 2.3}, {"branch": 1, "at": "q = (0, 1/5, 1/7)", "equivalent_wavevectors": 4, "frequency_cm-1": 25, "speed_km_per_s": 2.6, "lifetime_ps": 18, "percent_of_heat": 2.3}, {"branch": 3, "at": "q = (0, 0, 1/7)", "equivalent_wavevectors": 2, "frequency_cm-1": 39, "speed_km_per_s": 5.3, "lifetime_ps": 6.6, "percent_of_heat": 2.1}], "heat_capacity_weighted_anharmonic_linewidth_percent_of_frequency": 4.0, "cubic_forces_at_classical_thermal_displacements_percent_of_harmonic": 13, "four_phonon_percent_of_heat_carrying_phonons_scattering": 13, "tunnelling_percent_of_conductivity": 20}, "structure": {"cell": {"a": 8.672, "b": 10.243, "c": 7.024, "beta": 111.14}, "sites": [["Ba", "4e", 0, 0.1452, 0.25], ["Sr", "4e", 0, 0.5985, 0.25], ["C", "8f", 0.2475, 0.3802, 0.28], ["O", "8f", 0.1074, 0.3809, 0.1302], ["O", "8f", 0.1711, 0.2266, 0.6656], ["O", "8f", 0.1997, 0.0135, 0.6187]], "relaxed_in": "r²SCAN", "starting_structure": "a calculated one from the Alexandria database"}, "ground_state": {"method": "r²SCAN", "program": "dft", "energy_above_hull_meV_per_atom": 15, "magnetic_order": "none"}, "notes_on_the_results": {"notes": ["The isotopes' scattering is by Tamura's formula, with each atom's density of modes from our own sum over 16,666 wavevectors, in place of phono3py's widths.", "The four-phonon rates are our own sum of the golden rule. Beside the quartic constants, their amplitude has the cubic ones in second order, which cancel much of the quartic term where stiff bonds swing.", "Resonances, which the three-phonon rates already count, are subtracted from the four-phonon ones, and a rate that then falls below zero is set to zero.", "The direction of the lowest principal value lies 31° from c.", "The conductivity would be 13% higher without four-phonon scattering, and unchanged in the relaxation-time approximation.", "Our own correction for the longest sound waves, which phono3py's mesh samples poorly, gives 13% of the conductivity.", "The grains' walls are taken to scatter every phonon. The conductivity in grains includes 0.31 W/(m K) of tunnelling, which was calculated again with the walls' scattering added to the modes' widths. The values by axis within one grain include tunnelling.", "Tunnelling isn't calculated again for the mean values without four-phonon scattering and with one isotope of each element, but is held at 0.31 W/(m K).", "By the fitted force constants, the lowest optical mode at Γ is 72 cm⁻¹, moving the atoms mostly along a, with 68% of its kinetic energy on Ba and 21% on Sr; and the lowest mode of the waves that double the cell, at q = (1/2, 1/2, 0), is 47 cm⁻¹, with 39% of its kinetic energy on Sr, 30% on O (17% on O1) and 25% on Ba. A mode can be low because its atoms are heavy, so these shares needn't show which atom is held most loosely.", "At 300 K its phonons are strongly damped. Heat then also shifts their frequencies, which is left out, and can change the value by a third or more.", "A separate calculation of its harmonic spectrum, by frozen waves, found no imaginary mode at its own wavevectors."]}, "run_times": {"this_property": ["Drawing of randomly displaced supercells: 2 s on 4 vCPUs (AMD EPYC).", "r²SCAN single point, 62 runs: from 8 s (100 atoms, 2 k-points) to 22 s (100 atoms, 2×2×2 k-mesh) on 16 vCPUs (AMD EPYC), summing to 12 min.", "r²SCAN single point, 12 runs (60 atoms, 4 k-points): 16 to 20 s each on 4 vCPUs (AMD EPYC), summing to 3.5 min.", "r²SCAN DFPT permittivity and Born charges with their ground state (20 atoms, 36 k-points, further k-points of its own for the field's response): 16 s on 16 vCPUs (AMD EPYC).", "phono3py and our own script, phonon Boltzmann transport with three-phonon scattering and randomly sampled four-phonon processes, after a fit of force constants to given forces (20 atoms, 350 three-phonon q-points): 14 min on 16 vCPUs (AMD EPYC).", "Together these used 7.3 vCPU-hours."]}}